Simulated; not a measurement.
{"series": "adsorption of a growth species, as the crystal changes (reaction: GaCl(g) → GaCl*; face: (0001)-2×2 with N adatoms; cover: H)", "what_changes": "the crystal", "about": "These values are gathered from the members' own records, and the series may have further members that aren't given here. A pair of members is compared in the methods that have both. The methods disagree on it if two put it in opposite orders, each by more than any stated margin, and it's otherwise too close to tell if one is within that margin. Signs are counted likewise. A percentage is null where the mean size is within the margin. Agreement between methods doesn't show that they're right.", "quantities": [{"quantity": "the adsorption energy, in eV", "methods_and_checks": ["Plane-wave PAW DFT on slabs in the DFT code, with no zero-point terms. A learned potential proposed the structures, r²SCAN+rVV10 converged them, and any other method is a single point on those. This sort of step hasn't been checked against measurements. Where 17 of our saddles' energies from the gas were set against experiments, mostly for small molecules on silicon and metals, r²SCAN+rVV10 was off by 0.38 eV on average (70% of their mean size), and too low in 16. On the same structures the error was 0.30 eV (55%) in rev-vdW-DF2, 0.28 eV (51%) in RPBE. RPBE has no dispersion term, so can put a state that dispersion binds, as it does a large adsorbed molecule, far too high. The methods' agreement is therefore also counted without it."], "members": [{"member": "AlN", "note": "Its own record lists a doubt. It opens a bond of the surface's as it binds.", "r²SCAN+rVV10": -1.28, "HSE06-D3(BJ)": -1.41, "rev-vdW-DF2": -0.88, "RPBE": -0.45, "ωB97M-V": -1.12}, {"member": "GaN", "note": "Its own record lists a doubt. It opens a bond of the surface's as it binds.", "r²SCAN+rVV10": -1.76, "HSE06-D3(BJ)": -1.84, "rev-vdW-DF2": -1.29, "RPBE": -0.82, "ωB97M-V": -1.63}, {"member": "InN", "note": "Its own record lists a doubt. It opens a bond of the surface's as it binds.", "r²SCAN+rVV10": -1.88, "HSE06-D3(BJ)": -1.99, "rev-vdW-DF2": -1.41, "RPBE": -0.99}], "agreement": {"margin": 0.03, "all methods but RPBE": {"on_each_member's_sign": {"agree": 3, "disagree": 0}, "on_each_pair's_order": {"agree": 3, "disagree": 0}}, "all methods": {"on_each_member's_sign": {"agree": 3, "disagree": 0}, "on_each_pair's_order": {"agree": 3, "disagree": 0}}, "HSE06-D3(BJ) against r²SCAN+rVV10": {"on_each_member's_sign": {"agree": 3, "disagree": 0}, "on_each_pair's_order": {"agree": 3, "disagree": 0}, "mean_difference": -0.107, "mean_absolute_difference_as_percent_of_the_mean_size": 6.5, "mean_absolute_difference_in_changes_between_members_as_percent_of_their_mean_size": 8.3}, "rev-vdW-DF2 against r²SCAN+rVV10": {"on_each_member's_sign": {"agree": 3, "disagree": 0}, "on_each_pair's_order": {"agree": 3, "disagree": 0}, "mean_difference": 0.447, "mean_absolute_difference_as_percent_of_the_mean_size": 27.2, "mean_absolute_difference_in_changes_between_members_as_percent_of_their_mean_size": 11.7}, "ωB97M-V against r²SCAN+rVV10": {"on_each_member's_sign": {"agree": 2, "disagree": 0}, "on_each_pair's_order": {"agree": 1, "disagree": 0}, "mean_difference": 0.145, "mean_absolute_difference_as_percent_of_the_mean_size": 9.5, "mean_absolute_difference_in_changes_between_members_as_percent_of_their_mean_size": 6.2}, "RPBE against r²SCAN+rVV10": {"on_each_member's_sign": {"agree": 3, "disagree": 0}, "on_each_pair's_order": {"agree": 3, "disagree": 0}, "mean_difference": 0.887, "mean_absolute_difference_as_percent_of_the_mean_size": 54.1, "mean_absolute_difference_in_changes_between_members_as_percent_of_their_mean_size": 18.3}}}]}